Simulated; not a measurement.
{"formula": "Cs2AgCrI6", "space_group": "Fm-3m", "property": "electric field gradients and quadrupole couplings", "method": {"name": "r²SCAN+U+rVV10 (U = 1 eV on Cr)", "program": "dft", "known_error": "In our tests on 74 crystals, none a known magnet or with a U, 83 quadrupole couplings lay typically 10% from the measured ones, but small ones can be far off, and in four salts with nearly degenerate d orbitals Fe's Mössbauer splittings were mostly 1.6 to 3 times too large."}, "notes": ["The gradients are for atoms at rest. Vzz is the tensor's principal value of largest size. A coupling is the size of eQVzz/h, for the isotope's tabulated quadrupole moment Q (Stone, IAEA, INDC(NDS)-0833, 2021).", "Spin–orbit coupling is left out, which can move the gradients at and beside I. In our tests it moved some heavy elements' by next to nothing, and Bi's in Bi₂Se₃ by over half.", "The remaining notes are on the crystal's structure and ground state.", "In our tests on five chlorides and bromides, the gap in r²SCAN with a U was up to 1.5 eV too narrow.", "With spin–orbit coupling a gap in r²SCAN+U+rVV10 is usually too narrow, so it needn't be nearer the real one than the gap without.", "r²SCAN+U+rVV10 can choose the wrong magnetic order, or give one to a crystal that really has none."], "caution": "The crystal's structure or ground state is in some doubt; see the notes after the results.", "structure": {"cell": {"a": 11.494}, "sites": [["Cs", "8c", 0.25, 0.25, 0.25], ["Ag", "4a", 0, 0, 0], ["Cr", "4b", 0.5, 0.5, 0.5], ["I", "24e", 0.2585, 0, 0]], "relaxed_in": "r²SCAN+U+rVV10 (U = 1 eV on Cr)", "starting_structure": "a calculated one from the Alexandria database"}, "values": {"sites": {"Cs": {"Vzz_1e21_V_per_m2": -0.079, "asymmetry": 0.0, "isotope": "133Cs", "quadrupole_coupling_size_MHz": 0.0066, "highest_NQR_line_MHz": 0.0014}, "Ag": {"Vzz_1e21_V_per_m2": -0.072, "asymmetry": 0.0}, "Cr": {"Vzz_1e21_V_per_m2": 0.31, "asymmetry": 0.0, "isotope": "53Cr", "quadrupole_coupling_size_MHz": 1.12, "highest_NQR_line_MHz": 0.558}, "I": {"Vzz_1e21_V_per_m2": 51.8, "asymmetry": 0.0, "Vzz_axis": "along ⟨100⟩ (along its bonds to Ag and Cr)", "isotope": "127I", "quadrupole_coupling_size_MHz": 862, "highest_NQR_line_MHz": 259}}}, "ground_state": {"method": "r²SCAN+U+rVV10", "program": "dft", "energy_above_hull_meV_per_atom": 25, "magnetic_order": "antiferromagnetic"}, "notes_on_the_results": {"notes": ["Among the atoms of I, Vzz lies along 3 different directions.", "By Löwdin's projections, I's p orbital along the axis of Vzz holds 1.61 electrons, and the two across it 1.87 each on average. These counts move charge from anions to cations, so they compare only between sites with like neighbours, and to about 0.03 electron. In our tests such counts followed large changes of a gradient, but not always those of about 10%.", "The gradients are those of the magnetic state, whose order, uneven filling of the orbitals or slight distortion can give a site a gradient or an asymmetry that the structure's symmetry forbids. Where it makes a site's atoms differ, the largest is given. Vzz runs from +49.7 to +51.8 at I. An NQR line leaves out the hyperfine field of that order, which would split it.", "The remaining notes are on the crystal's structure and ground state.", "In its magnetic order, a distortion strains the crystal by up to 0.4% and shifts atoms by up to 0.02 Å, which is averaged out in the structure that is given.", "The ground state's band edges weren't searched for again with spin–orbit coupling, so its gap with that may be too wide."]}, "run_times": {"this_property": ["r²SCAN+U+rVV10 single point with electric field gradients (20 atoms, 64 k-points, spin-polarised): 68 s on 16 vCPUs (Intel Xeon).", "r²SCAN+U+rVV10 single point (20 atoms, 64 k-points, spin-polarised): 93 s on 16 vCPUs (Intel Xeon).", "Together these used 43 vCPU-minutes."]}}